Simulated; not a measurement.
{"formula": "Mn2Rh3Pt4", "space_group": "C2/m", "property": "orbital make-up of the electronic states", "method": {"name": "r²SCAN, with Löwdin's projections of the states", "program": "our DFT code", "known_error": "In our tests on 61 crystals, our DFT code and VASP agreed within 0.05 eV on a centre and 1 point on a share nine times in ten, but another choice of orbitals often changes a share by 10 to 60% of itself, and typically moves a centre by 0.1 eV, or by 0.3 for an early metal's d and 0.7 for a metal's p."}, "notes": ["Our DFT code projects the states on free atoms' orbitals, made orthogonal by Löwdin's method, and our own script averages over energy, so counts and shares are approximate.", "A shell's centre is the mean energy of the middle 80% of its filled states, over all its element's atoms, and its marks are the means around their 10% and 90% points. Its count includes its share of the bonds, so a formally empty shell has one too.", "Energies are from the Fermi level, and states are counted down to −12 eV. A shell may have gaps between its marks, so its centre is a mean and needn't be a level. Weight in a distant band can pull a mark far out, and the centre too.", "Densities of states are of both spins, and are converged to about 5%, except beside narrow peaks and in dips. Those at the Fermi level are averaged over about 0.1 eV, so beside a steep edge they take in its tail.", "The rest of the states lies in shells that aren't named, such as most elements' outer s, or in no orbital, as between the atoms. Most metals' empty p shells aren't projected on, so their neighbours' counts and shares take in part of that weight.", "These states are calculated without spin–orbit coupling, which would split Pt 5d.", "The remaining notes are on the crystal's structure and ground state.", "r²SCAN can give a metal moments that are too large, or that the real one lacks, and can choose the wrong order."], "values": {"filled_shells": {"Mn 3d": {"electrons_per_atom": 5.5, "centre_eV": -2.98, "lower_mark_eV": -5.3, "upper_mark_eV": -1.1}, "Rh 4d": {"electrons_per_atom": 8.3, "centre_eV": -2.7, "lower_mark_eV": -5.5, "upper_mark_eV": -0.6}, "Pt 5d": {"electrons_per_atom": 8.9, "centre_eV": -3.71, "lower_mark_eV": -5.9, "upper_mark_eV": -1.1}}, "states_at_the_fermi_level_per_eV_per_atom": 0.97, "mean_states_per_eV_per_atom_in_ranges_from_the_fermi_level": {"−1.5 to 0 eV": 1.16, "−0.3 to 0 eV": 0.9, "0 to 0.3 eV": 0.92, "0 to 1.5 eV": 0.6}, "shares_at_the_fermi_level_percent": {"Rh 4d": 51, "Pt 5d": 35, "Mn 3d": 7, "the rest": 8}, "states_at_the_fermi_level_per_eV_per_atom_of_its_element": {"Mn 3d": 0.31, "Rh 4d": 1.47, "Pt 5d": 0.75}}, "structure": {"cell": {"a": 8.657, "b": 3.869, "c": 8.211, "beta": 108.43}, "sites": [["Mn", "4i", 0.3337, 0, 0.7771], ["Rh", "2a", 0, 0, 0], ["Rh", "4i", 0.3336, 0, 0.4495], ["Pt", "4i", 0.0003, 0, 0.6681], ["Pt", "4i", 0.3324, 0, 0.1107]], "relaxed_in": "r²SCAN", "starting_structure": "a calculated one from the Alexandria database"}, "ground_state": {"method": "r²SCAN", "program": "our DFT code", "energy_above_hull_meV_per_atom": 54, "magnetic_order": "antiferromagnetic"}, "notes_on_the_results": {"notes": ["Within 1.5 eV of the Fermi level the density of states, per eV and atom and averaged over about 0.1 eV, is highest (1.42) at −1.15 eV. Within 1.5 eV of the Fermi level it is lowest (0.34) at +1.15 eV."]}, "run_times": {"this_property": ["Our DFT code, r²SCAN single point with density of states (18 atoms, 225 k-points, 1,224-point k-mesh for the density of states, spin-polarised): 2.3 min on 16 vCPUs (AMD EPYC)."]}}